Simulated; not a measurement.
{"film": "borosilicate glass with four B to 15 Si", "guest": "Ta", "method": "Plane-wave PAW DFT in our DFT code, at Γ, in fixed periodic cells with one added atom of the guest. Many starts were proposed by a learned potential, and r²SCAN found every structure here, with a cutoff of 330 eV, coarse grids and a held total spin. Energies are single points at those structures, with a free spin and the program's search for lower electronic states, in r²SCAN, r²SCAN+rVV10 and PBEsol at 570 eV, and in HSE06 and DD-PBE0 at 510 eV. (The cutoffs are smooth, and the program's warnings quote their upper ends, 10% higher.) Another method may prefer another site, spin or path than r²SCAN's. DD-PBE0 is PBE0 with 1/ε∞ of exact exchange, here 0.47. A full shell with a wide gap was tested for a magnetic state only in r²SCAN. There is no spin–orbit coupling, and no thermal or zero-point term. A cell's highest filled and lowest empty Kohn–Sham levels are given where they lie at the guest, shifted for its images, which can put them outside the gap.", "cells": "The film is modelled by 5 periodic cells, with no surface, which were chosen from 12 for a low energy and a wide gap. Each was built from chosen groups, with no dangling bond, by Wooten, Winer and Weaire's bond switching on our own rough springs, at a chosen 2.12 g/cm³, so its chemistry is assumed, and a deposited film has more defects. The learned potential PET-MAD-S 1.6 then relaxed each, with or without a brief anneal, and kept whichever of 40 or more local disturbances lowered it, and r²SCAN+rVV10 relaxed it to zero stress. This record uses 2 of them.", "check_against_measurements": "We found no measured energy of solution or charge level to check these against. Ten ions' bonds in silica, two silicate glasses and As₂Se₃ were a mean of 3.7% from those in X-ray absorption, and mostly too long, which missed our mark of 3%. The measured ions have compensating charges nearby, which these lack, and six are in a glass of another composition.", "known_errors": "Cells scatter by a median 0.14 eV, and in 10 trials another seed's first search moved the stablest energy by a mean of 0.15 eV (each about 6% of a typical one), and at worst by 0.65 eV. In cells four times as large, 9 energies at charge +1 moved by a mean of 0.02 eV (about 1%), 16 at +2 by 0.10 eV (2%), and 10 at higher charges by 0.25 eV (5%), and at worst by 0.53 eV. About a tenth of charged sites have a potential that is centred away from the guest, and can be further off. VASP's r²SCAN, at the same structures, differed from 21 energies of solution by a mean of 0.04 eV (1.5%). A search twice as hard found a site over 0.1 eV lower for 16 of 81 charges, and ended that much higher for 3. Real films have rarer and deeper sites, and other defects, than a few small cells do, and their density may differ.", "film_alone": {"atoms_in_a_cell": {"Si": 30, "B": 8, "O": 72}, "density_g_per_cm3": 2.11, "r²SCAN_permittivity_at_Γ_as_a_median_of_three_cells": {"static": 3.62, "optical": 2.11}, "gap_at_Γ_eV": {"r²SCAN": 6.36, "r²SCAN+rVV10": 6.22, "PBEsol": 5.68, "HSE06": 7.48, "DD-PBE0": 10.54}}, "definitions": "An energy of solution is that of moving one atom from its own crystal (bcc Ta, relaxed in each semilocal method on a dense mesh), or from the vacuum, to the lowest site found in a cell. Any electrons go to or from the middle of that method's gap. A real contact sets another Fermi level, and each eV higher adds the charge × 1 eV, so a negative energy needn't mean that the metal dissolves. A charge is the whole cell's, and needn't be the guest's oxidation state. Its images are corrected by Kumagai and Oba's scheme. Charges from 0 to +3 were tried. A learned potential relaxed over 100 starts in a cell, in its voids and its bonds, and at each charge r²SCAN relaxed the lowest few and some others. The guest replaces no atom, so a slow reaction with the film could end lower. A charge has values only if r²SCAN leaves no loose electron, hole or spin in the film in at least half of the cells, though the film's own bonds may take up or give a pair of electrons. A level under 0 or over the gap lies in a band. Two of the film's atoms count as bonded up to 0.33 Å over their covalent radii's sum, unless both are Si, Ge, B or P and they share two or more N, O or C neighbours. A bond is listed as broken or made only if their distance also changes by over 0.5 Å, and a metal's contacts with metals, Si or Ge aren't listed.", "stablest_charge_at_mid-gap": {"r²SCAN": "+1", "r²SCAN+rVV10": "+1", "PBEsol": "+1", "HSE06": "+1", "DD-PBE0": "+1"}, "its_mean_energy_of_solution_eV": {"from_its_crystal": {"r²SCAN": 3.65, "r²SCAN+rVV10": 3.57, "PBEsol": 3.77}, "from_the_free_atom": {"r²SCAN": -4.27, "r²SCAN+rVV10": -4.74, "PBEsol": -5.16, "HSE06": -4.01, "DD-PBE0": -3.9}}, "references'_moments_μB": {"the_free_atom": 3.0}, "mean_charge_levels_over_the_valence_edge_eV": {"r²SCAN": {"+3/+2": 1.27, "+2/+1": 1.77, "+1/0": 3.37}, "r²SCAN+rVV10": {"+3/+2": 1.3, "+2/+1": 1.79, "+1/0": 3.4}, "PBEsol": {"+3/+2": 1.08, "+2/+1": 1.42, "+1/0": 3.15}, "HSE06": {"+3/+2": 2.15, "+2/+1": 2.74, "+1/0": 4.25}, "DD-PBE0": {"+3/+2": 4.1, "+2/+1": 4.78, "+1/0": 6.28}}, "methods_agree_on": {"the_stablest_charge": true, "the_sign_from_its_crystal": true, "the_sign_from_the_free_atom": true}, "by_charge": {"0": {"mean_from_its_crystal_eV": {"r²SCAN": 3.83, "r²SCAN+rVV10": 3.85, "PBEsol": 4.08}, "mean_from_the_free_atom_eV": {"r²SCAN": -4.08, "r²SCAN+rVV10": -4.45, "PBEsol": -4.85, "HSE06": -3.51, "DD-PBE0": -2.89}, "r²SCAN_lowest_sites": {"cell 1": {"from_its_crystal_eV": 3.91, "film's_bonds_changed": {"broken": {"Si–O": 1, "B–O": 3}, "made": {"Si–B": 1, "B–O": 1}}, "neighbours_Å": "O 1.86, O 1.87, O 1.89, B 2.22", "guest's_Bader_charge_e": 2.34, "cell's_moment_μB": 1.0, "guest's_Hirshfeld_moment_μB": 0.46, "highest_filled_level": {"over_the_film's_valence_edge_eV": 3.5, "share_on_the_guest": 0.35}, "lowest_empty_level": {"over_the_film's_valence_edge_eV": 4.84, "share_on_the_guest": 0.35}, "atoms_within_3.6_Å_of_the_guest_xyz": "O 1.11 -1.48 -0.23; O -1.58 -0.83 0.59; O 0.31 1.28 1.35; B -0.51 0.95 -1.94; O -0.98 2.22 -1.57; Si 1.83 -2.57 0.74; Si -2.34 -2.25 0.66; Si 1.03 1.71 2.74; O 1.40 -2.27 2.27"}, "cell 2": {"from_its_crystal_eV": 3.76, "film's_bonds_changed": {"broken": {"Si–O": 1, "B–O": 3}, "made": {"Si–B": 1, "B–O": 1}}, "neighbours_Å": "O 1.85, O 1.87, O 1.88, B 2.16", "guest's_Bader_charge_e": 2.29, "cell's_moment_μB": 1.0, "guest's_Hirshfeld_moment_μB": 0.42, "highest_filled_level": {"over_the_film's_valence_edge_eV": 3.48, "share_on_the_guest": 0.33}, "lowest_empty_level": {"over_the_film's_valence_edge_eV": 4.89, "share_on_the_guest": 0.35}, "atoms_within_3.6_Å_of_the_guest_xyz": "O 0.20 1.50 -1.07; O 1.00 -1.37 -0.78; O 0.04 0.10 1.88; B -2.06 -0.62 -0.21; Si -1.24 0.03 2.87; O -2.99 -0.49 -1.22; Si 0.21 2.30 -2.46; Si -2.52 -1.93 1.26; Si 1.76 -2.23 -1.91; O 2.75 -1.48 1.71; O -2.30 1.21 2.47"}}}, "+1": {"mean_from_its_crystal_eV": {"r²SCAN": 3.65, "r²SCAN+rVV10": 3.57, "PBEsol": 3.77}, "mean_from_the_free_atom_eV": {"r²SCAN": -4.27, "r²SCAN+rVV10": -4.74, "PBEsol": -5.16, "HSE06": -4.01, "DD-PBE0": -3.9}, "r²SCAN_lowest_sites": {"cell 1": {"from_its_crystal_eV": 3.84, "charge_correction_in_that_eV": 0.47, "film's_bonds_changed": {"broken": {"B–O": 2}}, "neighbours_Å": "O 1.81, O 1.88, B 2.26, B 2.28, O 2.40", "guest's_Bader_charge_e": 2.2, "cell's_moment_μB": 0, "highest_filled_level": {"over_the_film's_valence_edge_eV": 0.5, "share_on_the_guest": 0.3}, "lowest_empty_level": {"over_the_film's_valence_edge_eV": 3.39, "share_on_the_guest": 0.5}, "atoms_within_3.6_Å_of_the_guest_xyz": "O -1.08 -0.08 -1.45; O 1.56 0.99 -0.35; B -0.48 -2.10 0.68; B -0.83 1.87 1.01; O -1.46 -1.38 1.32; O -1.58 2.50 0.07; O -0.33 2.45 2.12; Si 2.12 2.23 -1.28; Si -2.52 0.01 -2.27; O 2.74 -1.31 1.61; O -0.41 -3.44 0.57"}, "cell 2": {"from_its_crystal_eV": 3.45, "charge_correction_in_that_eV": 0.48, "film's_bonds_changed": {"broken": {"Si–O": 4}, "made": {"Si–Si": 1, "Si–O": 1}}, "neighbours_Å": "O 1.84, O 1.88, O 1.88, O 2.39, O 2.41, Si 2.59", "cell's_moment_μB": 0, "highest_filled_level": {"over_the_film's_valence_edge_eV": 0.1, "share_on_the_guest": 0.26}, "lowest_empty_level": {"over_the_film's_valence_edge_eV": 3.44, "share_on_the_guest": 0.6}, "atoms_within_3.6_Å_of_the_guest_xyz": "O -1.63 -0.18 -0.83; O -0.14 -1.70 0.78; O 0.86 0.25 -1.66; O 0.60 0.50 2.26; O 2.27 0.57 0.59; Si -1.23 2.12 0.85; Si 2.22 -0.49 -2.22; Si 2.25 0.37 2.24; O -0.51 3.31 0.00; Si -2.64 0.14 -2.07; Si -0.35 -2.65 2.09; B -0.09 1.44 3.08; B 3.28 1.00 -0.31; O -0.97 2.27 2.48"}}}, "+2": {"mean_from_its_crystal_eV": {"r²SCAN": 5.06, "r²SCAN+rVV10": 4.89, "PBEsol": 5.2}, "mean_from_the_free_atom_eV": {"r²SCAN": -2.86, "r²SCAN+rVV10": -3.42, "PBEsol": -3.74, "HSE06": -3.01, "DD-PBE0": -3.41}, "r²SCAN_lowest_sites": {"cell 1": {"from_its_crystal_eV": 5.05, "charge_correction_in_that_eV": 1.34, "film's_bonds_changed": {"broken": {"Si–O": 3}, "made": {"Si–O": 1}}, "neighbours_Å": "O 1.87, O 1.92, O 1.96, O 2.23, O 2.37, O 2.38", "guest's_Bader_charge_e": 2.56, "cell's_moment_μB": 1.0, "guest's_Hirshfeld_moment_μB": 0.78, "highest_filled_level": {"over_the_film's_valence_edge_eV": 2.02, "share_on_the_guest": 0.66}, "atoms_within_3.6_Å_of_the_guest_xyz": "O -1.80 -0.46 -0.20; O 0.19 1.49 -1.20; O 1.37 -1.23 -0.65; O 1.56 1.17 1.08; O -0.80 1.89 1.19; O 0.65 -1.62 1.61; Si 2.03 -1.87 0.69; B -2.91 0.27 -0.59; Si 0.69 2.48 1.60; Si 0.08 1.55 -2.81; O -0.90 0.34 -3.22; O -2.99 1.61 -0.26; Si 3.18 0.76 0.96; O 3.19 -0.85 1.20; Si -2.39 2.37 1.04"}, "cell 2": {"from_its_crystal_eV": 5.07, "charge_correction_in_that_eV": 1.8, "film's_bonds_changed": {"broken": {"Si–O": 1}}, "neighbours_Å": "O 1.81, O 2.19, O 2.25, O 2.30, O 2.42, Si 2.46", "guest's_Bader_charge_e": 2.08, "cell's_moment_μB": 1.0, "guest's_Hirshfeld_moment_μB": 0.86, "highest_filled_level": {"over_the_film's_valence_edge_eV": 0.07, "share_on_the_guest": 0.75}, "lowest_empty_level": {"over_the_film's_valence_edge_eV": 2.27, "share_on_the_guest": 0.62}, "atoms_within_3.6_Å_of_the_guest_xyz": "O -1.20 -0.24 -1.34; O 0.18 -2.15 0.34; O 0.64 0.35 2.13; O 2.23 0.38 0.40; O -0.53 2.36 0.05; Si -1.67 1.50 1.02; O 1.59 -1.78 -1.80; Si 2.30 0.14 2.06; B -0.11 1.17 3.04; Si 1.34 -2.92 -0.69; O -1.25 1.76 2.58; B 3.24 0.80 -0.53; Si -2.53 -0.06 -2.31; Si -0.24 -2.99 1.79; O -1.05 -1.99 2.76"}}}, "+3": {"mean_from_its_crystal_eV": {"r²SCAN": 6.96, "r²SCAN+rVV10": 6.7, "PBEsol": 6.95}, "mean_from_the_free_atom_eV": {"r²SCAN": -0.95, "r²SCAN+rVV10": -1.61, "PBEsol": -1.98, "HSE06": -1.41, "DD-PBE0": -2.24}, "r²SCAN_lowest_sites": {"cell 1": {"from_its_crystal_eV": 6.43, "charge_correction_in_that_eV": 3.24, "film's_bonds_changed": {"broken": {"Si–O": 3}, "made": {"Si–O": 1}}, "neighbours_Å": "O 1.81, O 1.85, O 1.89, O 2.13, O 2.21, O 2.36", "guest's_Bader_charge_e": 3.01, "cell's_moment_μB": 0, "lowest_empty_level": {"over_the_film's_valence_edge_eV": 1.39, "share_on_the_guest": 0.63}, "atoms_within_3.6_Å_of_the_guest_xyz": "O 0.16 1.25 -1.30; O -1.74 -0.55 -0.25; O 1.24 -1.28 -0.63; O 1.48 1.05 1.13; O -0.84 1.64 1.22; O 0.56 -1.61 1.64; Si 1.92 -1.97 0.71; Si 0.61 2.35 1.69; B -2.91 0.14 -0.62; Si 0.01 1.45 -2.94; Si 3.14 0.64 0.97; O -3.00 1.47 -0.27; O -0.96 0.22 -3.28; O 3.12 -0.97 1.16; Si -2.45 2.23 1.04"}, "cell 2": {"from_its_crystal_eV": 7.5, "charge_correction_in_that_eV": 3.75, "film's_bonds_changed": "none", "neighbours_Å": "O 2.11, O 2.19, O 2.21, O 2.26, O 2.27, O 2.28, O 2.39", "guest's_Bader_charge_e": 2.13, "cell's_moment_μB": 2.0, "guest's_Hirshfeld_moment_μB": 1.57, "highest_filled_level": {"over_the_film's_valence_edge_eV": -0.35, "share_on_the_guest": 0.72}, "lowest_empty_level": {"over_the_film's_valence_edge_eV": 1.84, "share_on_the_guest": 0.65}, "atoms_within_3.6_Å_of_the_guest_xyz": "O 0.79 -1.14 1.60; O -0.08 0.85 -2.02; O -1.11 1.88 -0.32; O -1.76 -1.01 -1.00; O 1.81 0.98 0.96; O 0.58 -1.67 -1.44; O -1.14 0.96 1.86; B -1.16 1.70 -1.70; O -1.51 -2.27 1.23; Si 2.12 -0.21 2.10; Si -0.94 -1.90 -2.17; Si -0.46 -1.96 2.40; Si 1.49 1.31 -2.44; Si -1.73 2.37 1.17; Si -2.68 -1.78 0.23; O 1.90 2.35 -1.29; O 2.37 -0.04 -2.31; Si 2.54 2.32 0.19; B -1.44 0.43 3.16; Si 2.02 -1.62 -2.38"}}}}, "doubts": ["Some of these results are doubtful; see the notes after them."], "notes_on_the_results": {"doubts": ["At charge +3, the cells' sites rank quite differently in DD-PBE0 than in r²SCAN, so the mean there is probably too high, and its levels unsure."]}, "run_times": ["the guest's starting places, by geometry alone, 2 runs: 9 to 10 s each on 4 vCPUs (AMD EPYC 9755).", "relaxations with a learned potential, and not DFT, 16 runs (111 atoms): 5 to 39 s each on one shared H100.", "relaxations at each charge, in r²SCAN at the searches' cutoff, in our DFT code, 2 runs (111 atoms): 302 to 335 s each on one H100.", "relaxations at each charge, in r²SCAN at the searches' cutoff, in our DFT code, 3 runs (111 atoms): 1,375 to 3,135 s each on 4 vCPUs (AMD EPYC 9755).", "single points in r²SCAN, then r²SCAN+rVV10, then PBEsol, with the search for lower states, in our DFT code, 10 runs (110 to 111 atoms): 58 to 385 s each on 8 vCPUs (AMD EPYC, AMD EPYC 9755).", "single points in HSE06, then DD-PBE0, with the search for lower states, in our DFT code, 2 runs (110 atoms): 16 to 19 s each on one H200.", "single points in HSE06, then DD-PBE0, with the search for lower states, in our DFT code, 8 runs (111 atoms): 30 to 56 s each on one H100.", "relaxations of the film with the guest taken out, in r²SCAN at the searches' cutoff, in our DFT code, 2 runs (110 atoms): 940 to 1,049 s each on 4 vCPUs (AMD EPYC 9755).", "single points in r²SCAN, with the search for lower states, in our DFT code, 2 runs (110 atoms): 58 to 247 s each on 8 vCPUs (AMD EPYC 9755).", "the free atom in r²SCAN, in our DFT code (1 atoms): 185 s on 8 vCPUs (Intel Xeon).", "the free atom in r²SCAN+rVV10, in our DFT code (1 atoms): 312 s on 8 vCPUs (Intel Xeon).", "the free atom in PBEsol, in our DFT code (1 atoms): 91 s on 8 vCPUs (AMD EPYC).", "the free atom in HSE06, in our DFT code (1 atoms): 146 s on 8 vCPUs (AMD EPYC).", "the free atom in DD-PBE0, in our DFT code (1 atoms): 393 s on 8 vCPUs (AMD EPYC 9755).", "the guest's own crystal, relaxed in r²SCAN, in our DFT code (1 atoms): 25 s on 8 vCPUs (Intel Xeon).", "the guest's own crystal, relaxed in r²SCAN+rVV10, in our DFT code (1 atoms): 25 s on 8 vCPUs (Intel Xeon).", "the guest's own crystal, relaxed in PBEsol, in our DFT code (1 atoms): 19 s on 8 vCPUs (AMD EPYC)."]}